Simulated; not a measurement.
{"what": "The passage of one Bi atom through monolayer 1H-TaS₂ with no defect.", "series": ["Metals through monolayer 1H-TaS₂ with no defect (the metal changes)", "Bi through openings in monolayer 1H-TaS₂ (the opening changes)", "Bi through sheets with no defect (the sheet changes)"], "method": "Plane-wave PAW DFT in our DFT code, with a smooth cutoff about 330 eV, Gaussian smearing of 0.1 eV, a dipole correction and a search for lower electronic states at each minimum and top. Structures, and every value that names no other method, are from rev-vdW-DF2 on a shifted 2×2 k-mesh, at its own lattice constant. The values of r²SCAN+rVV10, RPBE are single points at those structures, and not their own minima or saddles. RPBE has no dispersion. In our tests r²SCAN+rVV10 made cells of this sheet magnetic with no guest, which is probably false and makes that method's values noisy. Each value under energies includes the change that rev-vdW-DF2 gave on a shifted 4×4 k-mesh. The periodic cell is neutral, with one guest, and the sheet free-standing, with no substrate, metal film or field. Energies are static, with no zero-point or thermal terms, and with collinear spin and no spin–orbit coupling.", "search": "The learned potential PET-MAD-S 1.6 proposed the structures: it dropped the atom on up to ten spots of each face (or of one, where they're alike) and put it at 16 random places in the sheet, all within 2.5 Å of the cell's middle, and relaxed 9 ways through, of which 3 had their minima relaxed in DFT. The minima and tops given here were then relaxed in rev-vdW-DF2, with every atom free and the cell fixed, the tops by a climbing elastic band. The atom was also dropped on any of the usual sites that those lacked in rev-vdW-DF2 itself. The path is the lowest over all those hops, which may be joined through copies by symmetry. Hops that looked far lower than the highest weren't climbed. No path was tried on which the atom stays behind in place of one of the sheet's, so a lower route may exist.", "lab_check": "The barriers are unchecked, as we found no measured one for a metal's passage through a known opening. Against related measurements, mostly on supported sheets or bulk crystals, r²SCAN+rVV10 missed two of our marks. Taking a top under the free atom's energy plus 0.3 eV as passable, it gave 4 of 5 reported outcomes (3 of them inferred with DFT's help), but not the only one that was blocked, Au at bilayer silica. For K on graphene it gave a binding 46% (0.46 eV) stronger, and a height just over 7% lower, than those on graphite, against marks of 25% and 7%. It met our marks on 6 bond lengths in graphene's holes (1.2% off on average; 4 are EXAFS fits of N-doped carbon powders) and on adatoms' sites and magnetism (5 of 6 right, but not Co's site).", "known_errors": "The search can miss a lower path or minimum. A second one, with other random starts and twice the effort, moved 5 of 58 random cases' barriers by over 0.1 eV: one down by 0.4 eV (53%), and four up by 8 to 14%. Another learned potential led DFT to a barrier over 0.1 eV lower in 2 of 27 (by 4 to 5%), and to such a deeper minimum in 1 of 28 (by 7% of its binding). Cells about twice as large moved 10 barriers by 0.05 eV on average (1.5% of their mean, but 45% of the smallest), and their binding energies by up to 7%, though the cases that depend most on the k-mesh weren't among them. In 4 cases VASP, on the same structures, differed by up to 0.02 eV in the barrier (at most 8%) and up to 0.13 eV in the binding energy (29% of that one).", "definitions": "A minimum counts if the guest has pulled none of the sheet's atoms from its place, or else only where no other was found. A landing is the lowest such one that an atom dropped from that side relaxed into, which can lie within the sheet, or at which the proposed paths stopped at over 2.1 Å from the middle on that side, if the way from there has the same top. A barrier is the path's top over that landing, so it leaves out the energy to get away again afterwards. The binding energy is the free atom's and the empty sheet's, less that of the deepest minimum that counts, which needn't lie on the path. A height is over the sheet's middle plane, as that lies about the atom. The solid metal is rhombohedral Bi.", "empty_sheet": {"cell": "Ta16S32", "unstrained_lattice_constant_A": 3.325, "faces_are_alike": true, "widest_straight_channel_radius_to_the_nuclei_A": 1.92, "cell_moment_muB": {"rev-vdW-DF2": 0.0, "r²SCAN+rVV10": 0.02, "RPBE": 0.05}, "work_function_of_the_upper_face_eV": 6.12}, "free_atom_moment_muB": {"rev-vdW-DF2": 3.0, "r²SCAN+rVV10": 3.0, "RPBE": 3.0}, "energies": {"barrier_from_above_eV": {"rev-vdW-DF2": 5.7, "r²SCAN+rVV10": 5.94, "RPBE": 5.71}, "binding_energy_eV": {"rev-vdW-DF2": 2.37, "r²SCAN+rVV10": 1.63, "RPBE": 1.44}, "top_over_the_free_atom_eV": {"rev-vdW-DF2": 3.33, "r²SCAN+rVV10": 4.31, "RPBE": 4.27}, "deepest_minimum_over_the_solid_metal_eV": {"rev-vdW-DF2": 0.41}, "top_over_the_solid_metal_eV": {"rev-vdW-DF2": 6.11}}, "agreement": {"barrier_from_above": "The 3 functionals span 0.24 eV (4% of rev-vdW-DF2's value), and agree on the sign.", "binding_energy": "The 3 functionals span 0.93 eV (39% of rev-vdW-DF2's value), and agree on the sign.", "top_over_the_free_atom": "The 3 functionals span 0.98 eV (29% of rev-vdW-DF2's value), and agree on the sign."}, "rates": {"about": "log₁₀ of the passages a second of an atom at the upper landing, by Arrhenius's law with an assumed, and not calculated, attempt frequency of 10¹³ per second. It leaves out getting away on the far side, and the atom's leaving by easier ways.", "at_100_C": {"rev-vdW-DF2": -64.0, "r²SCAN+rVV10": -67.2, "RPBE": -64.1, "spread_in_decades": 3.2}, "at_400_C": {"rev-vdW-DF2": -29.7, "r²SCAN+rVV10": -31.5, "RPBE": -29.7, "spread_in_decades": 1.8}}, "landing_from_above": {"height_A": 3.14, "nearest_neighbours_A": {"S": [2.62, 2.62, 2.63], "Ta": [3.12]}, "guest_hirshfeld_moment_muB": 0.0, "guest_bader_charge_e": 0.96, "largest_move_of_a_sheet_atom_A": 0.17, "cell_moment_muB": {"rev-vdW-DF2": 0.0, "r²SCAN+rVV10": 1.07, "RPBE": 0.0}, "work_function_of_the_upper_face_eV": 5.13}, "top_of_the_path": {"height_A": 0.78, "nearest_neighbours_A": {"S": [2.41, 2.64], "Ta": [2.75, 2.92, 3.27, 3.33]}, "guest_hirshfeld_moment_muB": 0.0, "guest_bader_charge_e": 0.69, "sheet_bonds_opened": ["S–Ta from 2.48 to 4.22 Å", "S–Ta from 2.48 to 5.05 Å", "S–Ta from 2.48 to 4.65 Å", "S–Ta from 2.48 to 4.75 Å"], "sheet_bonds_made": ["S–Ta from 4.14 to 2.36 Å", "S–Ta from 5.33 to 2.64 Å"], "largest_move_of_a_sheet_atom_A": 2.5, "cell_moment_muB": {"rev-vdW-DF2": 0.0, "r²SCAN+rVV10": 0.69, "RPBE": 0.0}, "work_function_of_the_upper_face_eV": 5.6, "energy_of_bending_the_sheet_alone_eV": 6.31}, "path": {"about": "From above to below, in rev-vdW-DF2, without the finer mesh. Energies count from the landing from above, and the images' include the smearing's entropy.", "steps": [{"minimum_eV": 0.0, "height_A": 3.14, "nearest_neighbours_A": {"S": [2.62, 2.62, 2.63], "Ta": [3.12]}}, {"hop": "climbed", "top_eV": 5.75, "images_height_A": [3.14, 3.39, 3.37, 2.73, 0.78, -0.24, -1.62, -3.14, -3.14], "images_eV": [0.0, 2.56, 3.82, 4.31, 5.76, 4.78, 4.28, 2.22, 0.0], "images_cell_moment_muB": [0, 0, 0, 0, 0, 0, 0, 0, 0]}, {"minimum_eV": 0.0, "height_A": -3.14, "nearest_neighbours_A": {"S": [2.62, 2.62, 2.63], "Ta": [3.12]}}], "higher_paths_tops_eV": [6.68, 6.71]}, "structures": {"about": "Cartesian positions in Å, from rev-vdW-DF2, of the guest and of 24 of the sheet's atoms about its way.", "cell": [[13.302, 0.0, 0.0], [-6.651, 11.52, 0.0], [0.0, 0.0, 17.0]], "empty": ["Ta 0.00 1.92 0.00", "S 1.66 0.96 1.57", "S 1.66 0.96 -1.57", "S 0.00 3.84 1.57", "S 0.00 3.84 -1.57", "Ta 3.34 -3.84 0.00", "Ta 1.66 -0.96 0.00", "S 3.32 -1.92 1.56", "S 3.32 -1.92 -1.56", "Ta 3.31 1.92 0.00", "Ta 5.00 -0.98 0.00", "S -1.67 -4.80 1.57", "S -1.67 -4.80 -1.56", "S -3.33 -1.92 1.57", "S -3.33 -1.92 -1.57", "Ta -3.33 1.92 0.00", "S -1.66 0.96 1.57", "S -1.66 0.96 -1.57", "Ta -0.01 -3.83 0.00", "S 1.66 -4.80 1.55", "S 1.66 -4.80 -1.55", "Ta -1.67 -0.96 0.00", "S 0.00 -1.92 1.57", "S 0.00 -1.92 -1.57"], "landing_from_above": ["Bi 1.65 -0.95 3.19", "Ta -0.06 1.93 0.00", "S 1.66 1.11 1.58", "S 1.66 0.94 -1.48", "S -0.01 3.85 1.57", "S 0.01 3.83 -1.59", "Ta 3.30 -3.87 0.00", "Ta 1.67 -0.97 0.07", "S 3.47 -2.00 1.60", "S 3.30 -1.91 -1.50", "Ta 3.39 1.92 0.00", "Ta 5.00 -0.92 0.00", "S -1.68 -4.82 1.55", "S -1.67 -4.80 -1.57", "S -3.34 -1.92 1.57", "S -3.32 -1.92 -1.59", "Ta -3.32 1.92 -0.02", "S -1.69 0.98 1.58", "S -1.66 0.96 -1.59", "Ta 0.03 -3.90 0.00", "S 1.67 -4.84 1.59", "S 1.67 -4.80 -1.58", "Ta -1.71 -0.91 0.00", "S -0.13 -2.00 1.58", "S 0.02 -1.91 -1.48"], "top_of_the_path": ["Bi 1.13 -1.59 1.26", "Ta 0.14 1.87 -0.08", "S 2.10 1.11 1.59", "S 1.63 1.01 -1.78", "S 0.02 3.75 1.51", "S -0.12 3.80 -1.59", "Ta 3.26 -3.95 0.51", "Ta 3.79 -0.88 1.31", "S 3.49 -2.61 2.83", "S 3.36 -1.80 -0.86", "Ta 3.23 2.05 -0.41", "Ta 5.42 -0.59 -1.00", "S -1.98 -4.98 1.58", "S -1.69 -4.66 -1.55", "S -3.75 -1.95 1.54", "S -3.33 -1.92 -1.63", "Ta -3.36 1.87 -0.06", "S -1.61 0.98 1.57", "S -1.61 0.88 -1.51", "Ta -0.18 -4.01 0.29", "S 1.50 -5.03 1.87", "S 1.65 -4.60 -1.28", "Ta -1.96 -0.98 0.16", "S -0.98 -2.31 2.16", "S -0.08 -1.88 -1.06"]}, "run_times": ["relaxation with rev-vdW-DF2 in our DFT code (3 atoms): 9 s on 8 vCPUs (AMD EPYC).", "starting structures, relaxed by the learned potential PET-MAD-S 1.6 (48 atoms): 29 s on 4 vCPUs (AMD EPYC).", "rev-vdW-DF2 relaxations in our DFT code, with searches for lower electronic states, 6 runs (48 to 49 atoms): 63 to 326 s each on 16 vCPUs (AMD EPYC, Intel Xeon).", "a search for resting places and paths, by the learned potential PET-MAD-S 1.6 (49 atoms): 665 s on 8 vCPUs (AMD EPYC).", "rev-vdW-DF2 climbing elastic band in our DFT code, with a search for lower electronic states at its top, 3 runs (49 atoms): 551 to 596 s each on 16 vCPUs (AMD EPYC, Intel Xeon).", "single points in our DFT code, with searches for lower electronic states, by rev-vdW-DF2, r²SCAN+rVV10, RPBE, 4 runs (1 to 49 atoms): 38 to 1,253 s each on 16 vCPUs (AMD EPYC).", "single points in our DFT code, with searches for lower electronic states, by rev-vdW-DF2 (48 atoms): 133 s on 16 vCPUs (AMD EPYC).", "rev-vdW-DF2 relaxation of the solid metal in our DFT code (2 atoms): 13 s on 8 vCPUs (Intel Xeon)."]}